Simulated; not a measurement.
{"formula": "RbNaCoBr4", "space_group": "P2_1/m", "property": "effective masses", "method": {"name": "r²SCAN+U+rVV10 without spin–orbit coupling or phonons, as the bare bands' conductivity masses, averaged over each edge's carriers at 300 K", "program": "The DFT code and BoltzTraP2 26.3.1"}, "notes": ["A carrier's mass is the harmonic mean over directions.", "The distance to the next band is the least at one k-point, among the states within 0.1 eV of the edge.", "The masses are averaged over magnetic domains.", "The moments are held in their order, which a real crystal may have lost at 300 K. Another order, even of nearly the same energy, can halve or double a heavy mass.", "Values are capped at 50 mₑ. A heavier mass is only rough, and the interpolation's noise can make it far too light.", "These masses can depend strongly on the U, and with the same U two codes differed by a quarter in one of our tests. Real carriers in such a crystal may hop as small polarons, which are left out.", "The remaining notes are on the crystal's structure and ground state.", "In our tests on five chlorides and bromides, the gap in r²SCAN with a U was up to 1.5 eV too narrow.", "r²SCAN+U+rVV10 can choose the wrong magnetic order, or give one to a crystal that really has none."], "caution": "Some of these results are doubtful; see the notes after them.", "structure": {"cell": {"a": 6.922, "b": 7.305, "c": 9.046, "beta": 107.93}, "sites": [["Rb", "2e", 0.2577, 0.25, 0.4416], ["Na", "2e", 0.2735, 0.25, 0.9437], ["Co", "2e", 0.7201, 0.25, 0.8233], ["Br", "2e", 0.9036, 0.25, 0.6357], ["Br", "2e", 0.9477, 0.25, 0.0825], ["Br", "4f", 0.4866, -0.0046, 0.7784]], "relaxed_in": "r²SCAN+U+rVV10 (U = 2.3 eV on Co)", "starting_structure": "a calculated one from the Alexandria database"}, "values": {"electron_mass_mₑ": 44, "electron_masses_by_direction_mₑ": {"at 3° from c": 16, "along b": "over 50", "at 3° from the normal to the bc plane": "over 50"}, "electron_density_of_states_mass_mₑ": 14, "effective_density_of_conduction_states_at_300_K_per_cm3": 1.3e+21, "distance_to_the_next_conduction_band_of_its_spin_eV": 0.0, "hole_mass_mₑ": 6.8, "hole_masses_by_direction_mₑ": {"along b": 3.5, "at 7° from a": 7.5, "at 7° from the normal to the ab plane": 40}, "hole_density_of_states_mass_mₑ": 8.8, "effective_density_of_valence_states_at_300_K_per_cm3": 6.6e+20, "distance_to_the_next_valence_band_of_its_spin_eV": 0.0}, "ground_state": {"method": "r²SCAN+U+rVV10", "program": "dft", "energy_above_hull_meV_per_atom": 26, "magnetic_order": "antiferromagnetic"}, "notes_on_the_results": {"notes": ["Electrons: 16.3 mₑ at 3° from c, 240 along b and 330 at 3° from the normal to the bc plane, with a harmonic mean of 43.7. Their density-of-states mass, with all bands and valleys, is 13.9 mₑ. At the edge's own wavevector, the next band of its spin lies 0.07 eV higher. Among the states within 0.1 eV of the edge, that vertical distance falls to zero.", "The magnetic cell is twice as large as the crystal's primitive cell. That folds the bands, so the next band can be the same one, brought from another wavevector."], "on_the_method": {"known_error": "We have no test on magnets or on bands as narrow as its electrons' and holes', whose masses depend strongly on the functional and the U, and whose real carriers often hop as small polarons."}}, "run_times": {"this_property": ["r²SCAN+U+rVV10 single point with band energies, 7 runs (28 atoms, 45 k-points, spin-polarised): from 47 s (bands at 31 k-points) to 3.8 min (bands at 160 k-points) on 16 vCPUs, summing to 15 min.", "BoltzTraP2, band interpolation and Boltzmann transport (28 atoms, 34 bands, 430 irreducible k-points): 8 s on 4 vCPUs (Intel Xeon).", "Together these used 3.9 vCPU-hours."]}}